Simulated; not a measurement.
{"material": "Ag(111) on WSi-ended W₅Si₃(110) (W₅Si₃ structure)", "family": "metal films on silicides and a germanide", "design": {"metal": "Ag(111)", "substrate": "W5Si3(110):WSi"}, "interface": "Ag(111) on WSi-ended W₅Si₃(110) (W₅Si₃ structure)", "metal_structure": "fcc", "model": "A clean film on a clean face, at 0 K. It is strained to a common cell with at least six of its atoms to a layer, and never to a smaller one or a multiple of that, even where the two lattices match, so it usually meets the face at many different sites. The work of adhesion is the work to part them, or twice the metal's surface energy if that is less. The contact angle follows from it by the Young–Dupré equation.", "method": "r²SCAN+rVV10 with PAW at 450 eV, in the DFT code. The learned potential PET-MAD searched for the face's reconstruction and the film's placing, and DFT relaxed the lowest that it found, with the ceramic's lower half held and the film's outer layers rigid. There is no dipole correction. Each material's crystal and surface energy, and an insulator's band edges, were calculated once beforehand, and aren't among this design's timed runs.", "check_against_measurements": {"summary": "No measurement of wetting was found for these crystals, so the values are unchecked. On insulating oxides and halides, the same method's changes were 0.73 J/m² off, against 0.84 for predicting none.", "properties": {}}, "warnings": ["This face's ending names its highest atoms, or an ionic crystal's highest cation, which needn't make up its whole outer plane."], "work_of_adhesion_J_per_m2": 2.48, "work_to_part_J_per_m2": 2.74, "work_to_part_before_sides_relax_J_per_m2": 3.05, "work_to_part_by_PET_MAD_J_per_m2": 2.15, "given_back_as_sides_relax_J_per_m2": {"film": 0.24, "ceramic": 0.07}, "contact_angle_degrees": 0, "metal_surface_energy_J_per_m2": 1.24, "ceramic_surface_energy_mean_of_both_faces_J_per_m2": 2.75, "first_layer_above_highest_ceramic_atom_angstrom": 2.08, "first_layer_to_nearest_ceramic_atom": {"Ag–W": {"least_angstrom": 2.74, "mean_angstrom": 2.85, "film_atoms": 14, "film_atoms_near_the_least": 13, "near_means_within_angstrom": 0.35}, "Ag–Si": {"least_angstrom": 2.59, "mean_angstrom": 3.21, "film_atoms": 14, "film_atoms_near_the_least": 6, "near_means_within_angstrom": 0.35}}, "in_the_top_angstrom_of_a_cell_of_the_bare_face": "1 Si and 2 W", "area_angstrom2": 100.4, "film_principal_strains": [0.0626, -0.0615], "angle_as_laid_between_film_shortest_in_plane_bond_and_face_shortest_repeat_degrees": 28.8, "k_mesh": [5, 2, 1], "crystals": ["W₅Si₃ is indexed in I4/mcm, with a = 9.601 Å, c = 4.930 Å, as DFT relaxed it. It started from the Materials Project's entry mp-31219, which PET-MAD relaxed first."], "structure_relaxed_by_PET_MAD": {"cell_angstrom": [[1.683, -4.634, 0.0], [19.984, 4.634, 0.0], [0.0, 0.0, 32.896]], "elements": ["W", "W", "W", "W", "W", "W", "Si", "Si", "Si", "W", "W", "W", "W", "W", "W", "Si", "Si", "Si", "Si", "Si", "Si", "W", "W", "W", "W", "W", "W", "W", "W", "W", "W", "W", "W", "Si", "Si", "Si", "W", "W", "W", "W", "W", "W", "Si", "Si", "Si", "Si", "Si", "Si", "W", "W", "W", "W", "W", "W", "Si", "Si", "Si", "W", "W", "W", "W", "W", "W", "Si", "Si", "Si", "Si", "Si", "Si", "W", "W", "W", "W", "W", "W", "W", "W", "W", "W", "W", "W", "Si", "Si", "Si", "W", "W", "W", "W", "W", "W", "Si", "Si", "Si", "Si", "Si", "Si", "Ag", "Ag", "Ag", "Ag", "Ag", "Ag", "Ag", "Ag", "Ag", "Ag", "Ag", "Ag", "Ag", "Ag", "Ag", "Ag", "Ag", "Ag", "Ag", "Ag", "Ag", "Ag", "Ag", "Ag", "Ag", "Ag", "Ag", "Ag", "Ag", "Ag", "Ag", "Ag", "Ag", "Ag", "Ag", "Ag", "Ag", "Ag", "Ag", "Ag", "Ag", "Ag", "Ag", "Ag", "Ag", "Ag", "Ag", "Ag", "Ag", "Ag", "Ag", "Ag", "Ag", "Ag", "Ag", "Ag"], "positions_angstrom": [[16.376, 0.745, 17.959], [3.681, -3.951, 17.958], [9.139, 0.713, 17.921], [18.895, 1.552, 17.97], [6.152, -3.026, 17.931], [11.606, 1.644, 17.958], [16.79, 3.472, 18.08], [4.087, -1.191, 18.099], [11.209, -1.135, 18.102], [19.016, 4.268, 17.113], [6.259, -0.342, 17.074], [13.416, -0.317, 17.083], [14.562, 2.687, 17.11], [1.874, -2.0, 17.08], [9.027, -1.966, 17.075], [15.457, 0.369, 15.7], [2.711, -4.282, 15.702], [8.235, 0.382, 15.658], [19.81, 1.949, 15.707], [7.05, -2.695, 15.661], [12.574, 1.965, 15.697], [17.206, 2.323, 15.69], [4.468, -2.317, 15.669], [11.666, -2.293, 15.678], [18.061, -0.007, 15.684], [3.62, -0.022, 15.68], [10.818, 0.001, 15.668], [14.547, 2.671, 14.356], [1.792, -1.988, 14.35], [9.008, -1.967, 14.33], [19.039, 4.281, 14.359], [6.275, -0.346, 14.331], [13.492, -0.328, 14.347], [16.796, 3.47, 13.398], [4.032, -1.167, 13.391], [11.255, -1.156, 13.39], [18.921, 1.62, 13.314], [6.158, -3.016, 13.292], [11.695, 1.634, 13.305], [16.353, 0.697, 13.314], [3.594, -3.952, 13.309], [9.131, 0.699, 13.292], [1.263, -3.48, 12.296], [6.802, 1.16, 12.285], [14.024, 1.165, 12.294], [0.42, -1.163, 12.297], [7.642, -1.158, 12.285], [14.866, -1.153, 12.295], [15.512, 3.01, 11.274], [2.75, -1.624, 11.274], [9.972, -1.624, 11.274], [18.076, 3.941, 11.274], [5.314, -0.693, 11.274], [12.537, -0.693, 11.274], [17.635, 1.159, 11.167], [4.873, -3.476, 11.167], [10.413, 1.159, 11.167], [19.884, 1.975, 10.247], [7.122, -2.659, 10.247], [12.662, 1.975, 10.247], [15.387, 0.342, 10.247], [2.625, -4.292, 10.247], [8.164, 0.342, 10.247], [14.646, 2.696, 8.897], [1.884, -1.939, 8.897], [9.106, -1.939, 8.897], [18.942, 4.256, 8.897], [6.18, -0.378, 8.897], [13.403, -0.378, 8.897], [18.053, 0.008, 8.89], [3.608, 0.008, 8.89], [10.831, 0.008, 8.89], [17.218, 2.309, 8.89], [4.456, -2.325, 8.89], [9.996, 2.309, 8.89], [15.428, 0.357, 7.539], [2.666, -4.277, 7.539], [8.205, 0.357, 7.539], [19.843, 1.96, 7.539], [7.081, -2.674, 7.539], [12.621, 1.96, 7.539], [17.635, 1.159, 6.473], [4.873, -3.475, 6.473], [10.413, 1.159, 6.473], [18.075, 3.94, 6.581], [5.313, -0.694, 6.581], [12.535, -0.694, 6.581], [15.514, 3.012, 6.581], [2.752, -1.622, 6.581], [9.974, -1.622, 6.581], [0.421, -1.159, 5.501], [7.643, -1.159, 5.501], [14.866, -1.159, 5.501], [1.263, -3.476, 5.5], [6.803, 1.159, 5.5], [14.025, 1.159, 5.5], [12.362, -1.783, 20.418], [11.957, -4.578, 20.404], [9.688, -2.865, 20.28], [14.789, -0.833, 19.575], [14.735, -3.522, 20.307], [19.318, -3.525, 20.461], [17.147, -1.948, 20.214], [22.119, 1.203, 20.287], [22.146, -1.444, 19.52], [19.765, -0.522, 20.279], [24.951, 2.197, 20.411], [24.564, -0.58, 20.398], [29.304, -1.156, 19.627], [27.208, 0.491, 20.303], [12.811, -3.2, 22.747], [10.614, -1.544, 22.71], [10.117, -4.51, 22.588], [15.39, -1.823, 22.535], [14.921, -4.88, 22.704], [17.966, -0.534, 22.684], [17.468, -3.546, 22.599], [22.673, -0.822, 22.484], [20.558, 0.87, 22.638], [20.135, -2.106, 22.686], [25.381, 0.566, 22.76], [24.873, -2.424, 22.698], [27.985, 1.877, 22.627], [27.529, -1.095, 22.674], [13.194, -4.766, 25.043], [11.045, -3.111, 25.043], [8.896, -1.456, 25.043], [15.808, -3.442, 25.043], [13.66, -1.787, 25.043], [18.423, -2.118, 25.043], [16.274, -0.463, 25.043], [23.186, -2.449, 25.043], [21.037, -0.794, 25.043], [18.888, 0.861, 25.043], [25.8, -1.125, 25.043], [23.652, 0.53, 25.043], [28.415, 0.199, 25.043], [26.266, 1.854, 25.043], [12.072, -1.677, 27.396], [11.606, -4.656, 27.396], [9.457, -3.001, 27.396], [14.686, -0.353, 27.396], [14.22, -3.332, 27.396], [18.984, -3.663, 27.396], [16.835, -2.008, 27.396], [22.064, 0.64, 27.396], [21.598, -2.339, 27.396], [19.449, -0.684, 27.396], [24.678, 1.964, 27.396], [24.213, -1.015, 27.396], [28.976, -1.346, 27.396], [26.827, 0.309, 27.396]]}, "structure_relaxed_by_DFT": {"cell_angstrom": [[1.683, -4.634, 0.0], [19.984, 4.634, 0.0], [0.0, 0.0, 32.896]], "elements": ["W", "W", "W", "W", "W", "W", "Si", "Si", "Si", "W", "W", "W", "W", "W", "W", "Si", "Si", "Si", "Si", "Si", "Si", "W", "W", "W", "W", "W", "W", "W", "W", "W", "W", "W", "W", "Si", "Si", "Si", "W", "W", "W", "W", "W", "W", "Si", "Si", "Si", "Si", "Si", "Si", "W", "W", "W", "W", "W", "W", "Si", "Si", "Si", "W", "W", "W", "W", "W", "W", "Si", "Si", "Si", "Si", "Si", "Si", "W", "W", "W", "W", "W", "W", "W", "W", "W", "W", "W", "W", "Si", "Si", "Si", "W", "W", "W", "W", "W", "W", "Si", "Si", "Si", "Si", "Si", "Si", "Ag", "Ag", "Ag", "Ag", "Ag", "Ag", "Ag", "Ag", "Ag", "Ag", "Ag", "Ag", "Ag", "Ag", "Ag", "Ag", "Ag", "Ag", "Ag", "Ag", "Ag", "Ag", "Ag", "Ag", "Ag", "Ag", "Ag", "Ag", "Ag", "Ag", "Ag", "Ag", "Ag", "Ag", "Ag", "Ag", "Ag", "Ag", "Ag", "Ag", "Ag", "Ag", "Ag", "Ag", "Ag", "Ag", "Ag", "Ag", "Ag", "Ag", "Ag", "Ag", "Ag", "Ag", "Ag", "Ag"], "positions_angstrom": [[16.386, 0.729, 17.933], [3.696, -3.926, 17.927], [9.134, 0.698, 17.886], [18.879, 1.552, 17.933], [6.165, -3.013, 17.892], [11.598, 1.614, 17.918], [16.787, 3.463, 17.985], [4.103, -1.17, 18.032], [11.195, -1.151, 18.028], [19.066, 4.281, 17.11], [6.318, -0.315, 17.066], [13.458, -0.315, 17.081], [14.512, 2.655, 17.105], [1.836, -2.006, 17.084], [8.973, -2.0, 17.066], [15.474, 0.35, 15.684], [2.724, -4.275, 15.684], [8.25, 0.385, 15.624], [19.8, 1.96, 15.69], [7.036, -2.7, 15.626], [12.561, 1.949, 15.673], [17.197, 2.311, 15.646], [4.47, -2.317, 15.637], [11.664, -2.299, 15.638], [18.075, -0.007, 15.647], [3.624, -0.019, 15.644], [10.816, -0.002, 15.633], [14.556, 2.67, 14.361], [1.803, -1.987, 14.353], [9.02, -1.971, 14.322], [19.034, 4.276, 14.363], [6.266, -0.347, 14.323], [13.484, -0.335, 14.349], [16.796, 3.473, 13.377], [4.03, -1.163, 13.373], [11.256, -1.153, 13.371], [18.929, 1.618, 13.307], [6.159, -3.012, 13.276], [11.7, 1.636, 13.299], [16.345, 0.694, 13.304], [3.587, -3.954, 13.305], [9.127, 0.694, 13.275], [1.263, -3.481, 12.293], [6.802, 1.158, 12.276], [14.025, 1.162, 12.291], [0.421, -1.164, 12.294], [7.643, -1.159, 12.28], [14.866, -1.155, 12.293], [15.512, 3.01, 11.274], [2.75, -1.624, 11.274], [9.972, -1.624, 11.274], [18.076, 3.941, 11.274], [5.314, -0.693, 11.274], [12.537, -0.693, 11.274], [17.635, 1.159, 11.167], [4.873, -3.476, 11.167], [10.413, 1.159, 11.167], [19.884, 1.975, 10.247], [7.122, -2.659, 10.247], [12.662, 1.975, 10.247], [15.387, 0.342, 10.247], [2.625, -4.292, 10.247], [8.164, 0.342, 10.247], [14.646, 2.696, 8.897], [1.884, -1.939, 8.897], [9.106, -1.939, 8.897], [18.942, 4.256, 8.897], [6.18, -0.378, 8.897], [13.403, -0.378, 8.897], [18.053, 0.008, 8.89], [3.608, 0.008, 8.89], [10.831, 0.008, 8.89], [17.218, 2.309, 8.89], [4.456, -2.325, 8.89], [9.996, 2.309, 8.89], [15.428, 0.357, 7.539], [2.666, -4.277, 7.539], [8.205, 0.357, 7.539], [19.843, 1.96, 7.539], [7.081, -2.674, 7.539], [12.621, 1.96, 7.539], [17.635, 1.159, 6.473], [4.873, -3.475, 6.473], [10.413, 1.159, 6.473], [18.075, 3.94, 6.581], [5.313, -0.694, 6.581], [12.535, -0.694, 6.581], [15.514, 3.012, 6.581], [2.752, -1.622, 6.581], [9.974, -1.622, 6.581], [0.421, -1.159, 5.501], [7.643, -1.159, 5.501], [14.866, -1.159, 5.501], [1.263, -3.476, 5.5], [6.803, 1.159, 5.5], [14.025, 1.159, 5.5], [12.362, -1.765, 20.306], [11.983, -4.563, 20.317], [9.692, -2.868, 20.212], [14.819, -0.795, 19.598], [14.754, -3.487, 20.232], [19.321, -3.513, 20.414], [17.174, -1.945, 20.114], [22.121, 1.148, 20.217], [22.119, -1.507, 19.547], [19.735, -0.505, 20.149], [24.937, 2.158, 20.322], [24.568, -0.632, 20.297], [29.304, -1.163, 19.631], [27.203, 0.485, 20.23], [12.818, -3.195, 22.627], [10.622, -1.548, 22.605], [10.127, -4.536, 22.477], [15.398, -1.832, 22.462], [14.914, -4.893, 22.59], [17.964, -0.561, 22.586], [17.464, -3.556, 22.502], [22.72, -0.808, 22.443], [20.554, 0.843, 22.534], [20.169, -2.084, 22.577], [25.401, 0.529, 22.64], [24.886, -2.452, 22.597], [28.004, 1.845, 22.546], [27.54, -1.137, 22.561], [13.188, -4.757, 24.902], [11.04, -3.102, 24.902], [8.891, -1.447, 24.902], [15.803, -3.433, 24.902], [13.654, -1.778, 24.902], [18.417, -2.109, 24.902], [16.268, -0.454, 24.902], [23.18, -2.44, 24.902], [21.032, -0.785, 24.902], [18.883, 0.87, 24.902], [25.795, -1.116, 24.902], [23.646, 0.539, 24.902], [28.409, 0.208, 24.902], [26.261, 1.863, 24.902], [12.066, -1.668, 27.255], [11.6, -4.647, 27.255], [9.452, -2.992, 27.255], [14.681, -0.344, 27.255], [14.215, -3.323, 27.255], [18.978, -3.654, 27.255], [16.829, -1.999, 27.255], [22.058, 0.65, 27.255], [21.593, -2.33, 27.255], [19.444, -0.674, 27.255], [24.673, 1.974, 27.255], [24.207, -1.006, 27.255], [28.97, -1.337, 27.255], [26.822, 0.318, 27.255]]}, "work_of_adhesion_is_capped": "The calculated work to part is larger than the metal's own work of cohesion, so the work of adhesion is the latter. The work to part is the interface's, and a margin of under about 0.1 J/m² doesn't settle which would break first.", "run_times": ["search of a film's placings with PET-MAD (152 atoms): 145 s on 16 vCPUs (AMD EPYC).", "r²SCAN+rVV10 relaxation of a slab, 5 runs (56 to 152 atoms): 66 to 1,348 s each on 16 vCPUs (AMD EPYC, Intel Xeon)."]}